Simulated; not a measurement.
{"formula": "RbCuZrS3", "space_group": "Cmcm", "property": "relaxed structure and ground state", "method": {"name": "PBEsol", "program": "VASP 6.6.1", "in_general": "The crystal is relaxed with density functional theory in VASP, a plane-wave PAW code, using PBEsol, a GGA functional, with spin. DFT starts from a learned potential's guess (PET-MAD or PET-OMat) where that lies near the starting structure, and from the starting structure too where the guess goes far. A few collinear magnetic orders are tried wherever a moment survives, and the relaxation keeps the starting symmetry unless such an order lowers it. All this is at 0 K, for perfectly ordered crystals, without zero-point energy, spin–orbit coupling, a Hubbard U or long-range dispersion forces. VASP gives the energies, forces and stresses, and our own optimiser moves the atoms and the cell, with the stress corrected for the finite cutoff."}, "values": {"volume_Å3_per_atom": 21.92, "density_g_per_cm3": 4.25, "formation_energy_eV_per_atom": -1.327, "band_gap_eV": 0.53, "least_direct_gap_eV": 0.53, "magnetic_order": "none"}, "structure": {"cell": {"a": 3.721, "b": 14.576, "c": 9.698}, "sites": [["Rb", "4c", 0, 0.256, 0.25], ["Cu", "4c", 0, 0.5328, 0.25], ["Zr", "4a", 0, 0, 0], ["S", "4c", 0, 0.9391, 0.25], ["S", "8f", 0, 0.383, 0.5535]], "relaxed_in": "PBEsol", "starting_structure": "a calculated one from the Alexandria database", "before_relaxation": {"space_group": "Cmcm", "cell": {"a": 3.785, "b": 14.941, "c": 9.861}, "sites": [["Rb", "4c", 0, 0.2562, 0.25], ["Cu", "4c", 0, 0.5328, 0.25], ["Zr", "4a", 0, 0, 0], ["S", "4c", 0, 0.94, 0.25], ["S", "8f", 0, 0.385, 0.5535]]}}, "notes_on_the_results": {"notes": ["Relaxed RbCuZrS₃: space group Cmcm, 12 atoms in the primitive cell, 21.92 Å³ per atom, 4.25 g/cm³", "Neighbours: Rb has 8 S (2 at 3.25, 4 at 3.35 and 2 at 3.48 Å). Cu has 4 S (2 at 2.27 and 2 at 2.31 Å) and 4 Zr at 3.09 Å [CuS₄ tetrahedron, angles 107 to 114°]. Zr has 6 S at 2.58 Å and 4 Cu at 3.09 Å [ZrS₆ octahedron]. S1 has 2 Cu at 2.31 Å (107° apart), 2 Zr at 2.58 Å and 2 Rb at 3.25 Å. S2 has 1 Cu at 2.27 Å, 2 Zr at 2.58 Å and 3 Rb (2 at 3.35 and 1 at 3.48 Å). The shortest Rb–Rb distance is 3.72 Å, Cu–Cu 3.72 Å, Zr–Zr 3.72 Å and Rb–Cu 3.75 Å.", "Formation energy: −1.327 eV per atom, from bcc Rb (space group Im-3m), fcc Cu (space group Fm-3m), hcp Zr (space group P6_3/mmc) and orthorhombic S₈ (space group Fddd).", "Magnetism: no moments survive from a start with parallel spins.", "Band gap (PBEsol): 0.53 eV, direct, at Γ."]}, "run_times": {"this_calculation": ["The learned potential PET-MAD, first guess at the structure, which DFT may not use (12 atoms): 14 s on 4 vCPUs (Intel Xeon).", "VASP, PBEsol single point, 2 runs (12 atoms): 72 s (20 k-points, spin-polarised, light settings) and 83 s (80 k-points) on 16 vCPUs (AMD EPYC).", "The learned potential PET-OMat, finite-difference Hessian to precondition DFT's relaxation (12 atoms): 8 s on 4 vCPUs (AMD EPYC).", "VASP, PBEsol relaxation (12 atoms, 48 k-points, 4 steps): 3.0 min on 16 vCPUs (AMD EPYC).", "VASP, PBEsol single point with band energies (12 atoms, 80 k-points, bands at 122 k-points): 3.4 min on 16 vCPUs (AMD EPYC).", "Together these used 2.4 vCPU-hours."]}}